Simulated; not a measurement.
{"formula": "BaMg(CO3)2", "space_group": "R-3c", "property": "spin–orbit splittings at the band edges", "method": {"name": "r²SCAN with spin–orbit coupling", "program": "dft", "known_error": "In our tests on 11 semiconductors with no atom heavier than tellurium, r²SCAN's split-off energies were typically 5% under the measured ones (in Carrier and Wei, arXiv:cond-mat/0403409), while its gaps are usually too narrow, and its spin splittings have had only one test against measurement (Sakano et al., arXiv:1205.3005)."}, "notes": ["The bands, and so the gap, were made self-consistent with spin–orbit coupling, with no atom moved.", "The crystal has an inversion, which with time reversal keeps every level twofold, so no band's spins are split.", "The remaining notes are on the crystal's structure and ground state.", "The gap in r²SCAN is typically 20 to 30% too narrow, by our tests."], "values": {"r²SCAN_gap_without_the_coupling_eV": 4.98, "r²SCAN_gap_with_the_coupling_eV": 4.99, "valence_top_at": "Γ", "conduction_bottom_at": "Γ", "valence_spin_splitting_meV": 0, "valence_spin_splitting_coefficient_α_eV_Å": 0, "conduction_spin_splitting_meV": 0, "conduction_spin_splitting_coefficient_α_eV_Å": 0}, "structure": {"cell": {"a": 5.025, "c": 33.491}, "sites": [["Ba", "6a", 0, 0, 0.25], ["Mg", "6b", 0, 0, 0], ["C", "12c", 0, 0, 0.1306], ["O", "36f", 0.0418, 0.482, 0.2962]], "relaxed_in": "r²SCAN", "starting_structure": "a calculated one from the Materials Project"}, "ground_state": {"method": "r²SCAN", "program": "dft", "energy_above_hull_meV_per_atom": 1, "magnetic_order": "none"}, "notes_on_the_results": {"notes": ["Without the coupling, neither edge is a threefold level that lies clear of the other bands, so no split-off energy is given."]}, "run_times": {"this_property": ["r²SCAN+SOC single point with band energies (20 atoms, 49 k-points, with a search for the band edges over many further k-points): 17 s on 16 vCPUs (AMD EPYC)."]}}